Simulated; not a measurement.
{"formula": "Ca3PdAg2", "space_group": "P4/mmm", "property": "surface energy and work function", "of": {"face": "(1 0 3)", "termination": "Ca3PdAg2, with Ca3PdAg2 at 2.56 Å beneath it as cut"}, "method": {"name": "r²SCAN on a slab", "program": "dft", "known_error": "In our r²SCAN tests, work functions were 0.2 eV too low on average and up to 0.7 (37 faces of 16 crystals), and five elements' mean surface energies within 21% of measurement; compounds' are untested."}, "notes": ["The surface stress is rough: in our test on one face of a metal, it went from 0.8 to 1.9 N/m with the mesh and the thickness.", "The cut breaks 14.3 Ca–Ag (3.17 to 3.18 Å), 10.8 Ca–Ca (3.35 to 3.74 Å), 7.2 Ca–Pd (3.07 Å), 5.4 Ag–Ag (3.63 to 3.76 Å) and 3.6 Pd–Ag (3.54 Å) bonds per nm², for the two new faces together.", "The slab is bare and stoichiometric. A learned potential (PET-OMat) chose its cut and starting positions, from which r²SCAN relaxed it. A reconstruction may have been missed, and no other thickness was tried."], "values": {"surface_energy_J_per_m2": 0.66, "work_function_eV": 2.86, "tensile_surface_stress_averaged_over_directions_N_per_m": 0.5, "outer_atoms_move_out_from_slab_middle_A": {"Ca": 0.09, "Ag": {"least": -0.17, "greatest": 0.03}, "Pd": -0.58}}, "structure": {"cell": {"a": 3.631, "c": 10.836}, "sites": [["Ca", "1a", 0, 0, 0], ["Ca", "2g", 0, 0, 0.3452], ["Pd", "1d", 0.5, 0.5, 0.5], ["Ag", "2h", 0.5, 0.5, 0.1735]], "relaxed_in": "r²SCAN", "starting_structure": "a calculated one from the Alexandria database", "slab": {"atoms": 30, "thickness_A": 12.8, "surface_cell": {"a": 3.63, "b": 15.36, "gamma": 90.0}}}, "ground_state": {"method": "r²SCAN", "program": "dft", "energy_above_hull_meV_per_atom": 27, "magnetic_order": "none"}, "run_times": {"this_property": ["The learned potential PET-OMat, first guess at the structure, which DFT may not use (6 atoms): 9 s on 4 vCPUs (AMD EPYC).", "The learned potential PET-OMat, screening and relaxations of candidate slabs, 3 runs (at most 112 atoms): from 23 s (1 face) to 2.7 min (14 faces) on 16 vCPUs, summing to 3.7 min.", "r²SCAN relaxation in a fixed cell, 2 runs (30 atoms, cell with vacuum, 4 steps): 75 s (30 k-points) and 3.0 min (40 k-points) on 16 vCPUs (Intel Xeon).", "r²SCAN relaxation in a fixed cell (6 atoms, 100 k-points, cell with vacuum, 5 steps): 28 s on 4 vCPUs (Intel Xeon).", "r²SCAN single point, 2 runs (30 atoms, cell with vacuum): 63 s (75 k-points) and 97 s (60 k-points) on 16 vCPUs (Intel Xeon).", "r²SCAN single point, 4 runs (6 atoms): from 38 s (225 k-points, cell with vacuum) to 87 s (1,560 k-points) on 4 vCPUs (Intel Xeon), summing to 3.9 min.", "Together these used 3.1 vCPU-hours.", "These runs were for 3 cuts of its faces together."]}}